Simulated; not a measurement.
{"step": "CH* → C* + H*", "covered_by": "C*, 15 in the cell, or 10.7 a nm²", "face": "Al₃Ti(110)", "about": "Part of a network of reactions for the thermal atomic layer deposition of Al3Ti on itself. The slab was cut from the crystal at rev-vdW-DF2's lattice (a = 3.833, c = 8.610 Å), and is 8.1 Å thick, with its lowest 57% of atoms held and Al outermost. In rev-vdW-DF2 it had the lowest surface energy of 23 endings of 9 low-index faces that aren't polar, each in its smallest cell, at chemical potentials midway between those of the film's equilibria with its two neighbouring solids. In rev-vdW-DF2's tests of this slab with Cl, CO and an adatom, a finer k-mesh than the energies' moved an energy of adsorption by up to 0.03 eV (1.9%), a wider cell (where the site was the same) by 0.007 eV (0.5%), and more held layers by 0.07 eV (4.5%), where the percentages are of those energies' mean size.", "method": "Plane-wave PAW DFT in our DFT code. rev-vdW-DF2 made the structures and vibrations, from starts that learned potentials proposed, and r²SCAN+rVV10, optB88-vdW and RPBE are single points on those structures. optB88-vdW is close kin to rev-vdW-DF2, so their agreement shows little. RPBE has no dispersion, so it binds large fragments too weakly, to the slab and to each other. A star marks what is adsorbed. Energies are electronic, with no zero-point energy unless they say so. PET-MAD ran with D3 dispersion. The slab is Al66Ti18, with its lowest 48 atoms held, in a cell of 1.40 nm² by 25 Å, with a dipole correction. Its k-mesh is 2×2 shifted for structures and 3×3 shifted for energies, which are extrapolated from a Gaussian smearing of 0.2 eV. Each energy had a search for lower electronic states. rev-vdW-DF2's also tested for a magnet, and the other methods have spin only where it found one. In a bond or a structure the slab's atoms are marked (s) and the layer's (l), and z is from the slab's highest atom under the layer alone. Atoms count as bonded within 1.22 times the sum of their covalent radii plus 0.1 Å, and hollows of different stacking aren't told apart. Wavenumbers are with the slab held still, so by the reduced mass the stretch of a bond to one of its atoms is too low, by up to about half where that atom is much the lighter. The layer is held still too, so the stretch of a heavy atom's bond to one of its light atoms can be several times too low. The layer's copies are spectators, and whatever the equation names is added to them. Every structure has that same count, which stay whole on the slab but are arranged anew, and its energy is taken against the layer alone, as its own search arranged it, which needn't be the lowest way. What is added can squeeze the spectators into the rest of a small cell, which can cost more than on a wide face at this coverage. Only a metal atom that is added, bare or in a complex, may bond to spectators, and not if one of its ligands is their like. Any other bond to one counts as another species, and so as another step. Whether such a layer would form, or last at a process's temperature, isn't tested here. Each reactant and product is at its lowest found, in a cell of its own with the whole layer.", "the_layer_alone_in_rev-vdW-DF2": {"copies_by_their_bonds": {"C to 4 Al and 1 Ti": 6, "C to 3 Al and 1 Ti": 4, "C to 4 Al and 2 Ti": 3, "C to 5 Al and 1 Ti": 2}, "copies_under_a_slab_atom": 9, "it_rebuilds_the_face": "It moves atoms of the slab by up to about 1.7 Å."}, "search": "The learned potential PET-MAD began 18 scans and 40 guesses with the bonds half made, tried tops in 64 further arrangements of the spectators, and refined the lowest. Another search began from a low pose of CH* that DFT had relaxed. DFT tried only the lowest few paths, and a lower one may exist. Moves between sites, of the spectators too, are taken to be faster than the step.", "known_errors": ["Against 15 barriers of small molecules on Ru, Rh, Ir and NiAl, derived from measurements (three are those of functionals that match molecular beams, one of them RPBE), the mean absolute error was 0.41 eV (46% of the mean size) in rev-vdW-DF2, 0.50 (55%) in r²SCAN+rVV10, 0.35 (39%) in optB88-vdW and 0.16 (18%) in RPBE. On average rev-vdW-DF2 put the 7 from the gas 0.56 eV (77%) too low, the 5 splittings on the surface 0.29 eV (31%) too low and the 3 recombinations 0.28 eV (22%) too high. In rev-vdW-DF2, 29 differences between them of over 0.2 eV (0.87 on average) were 58% off, and 86% had the right sign. So rev-vdW-DF2 missed our pass mark (0.2 eV and 25%, with differences under 50% off and 85% right in sign). RPBE met it. Trends between faces are barely tested. No measured case had a halogen, a precursor or a large ligand, or was on Mo or a silicide.", "That check is of clean faces. Among spectators only two values were checked, water's binding among O on Ru and CO's barrier to burning among O on Rh (with 0.44 of a layer, against the measured 0.5), and the mean absolute error was 0.18 eV (20% of the mean size) in rev-vdW-DF2, 0.33 (37%) in r²SCAN+rVV10, 0.18 (21%) in optB88-vdW and 0.27 (30%) in RPBE. These are too few for a pass.", "A lower arrangement may exist. A fragment that is no step's reactant has seldom had such a start.", "Of 161 random states and tops on covered faces, a search twice as long from another seed found one lower by over 0.1 eV for 29 (18%), by 1.12 eV at most, and only a higher one for 25. It found one for 1 of the 2 that had none.", "In 14 random cases with no spin in the narrower cells, VASP's r²SCAN+rVV10 gave the saddles' heights over their two ends within 0.008 eV of this program's on average (1.0% of their mean size), and 0.04 eV at worst."], "outcome": "The top is a saddle that was converged on DFT's forces, with a negative curvature along its mode. DFT relaxations from its two sides gave the structures before and after it. Those could stop at 0.05 eV/Å, so either may be a shelf and no true minimum.", "top_above_the_reactants_eV": {"covered": {"rev-vdW-DF2": 1.36, "r²SCAN+rVV10": 1.41, "optB88-vdW": 1.32, "RPBE": 1.39, "range": "0.09 eV, 7% of their mean size (0.09 eV without RPBE)"}, "clean": {"rev-vdW-DF2": 1.22, "r²SCAN+rVV10": 1.34, "optB88-vdW": 1.19, "RPBE": 1.3}}, "top_above_the_products_eV": {"covered": {"rev-vdW-DF2": 1.73, "r²SCAN+rVV10": 1.87, "optB88-vdW": 1.88, "RPBE": 1.68, "range": "0.20 eV, 11% of their mean size (0.15 eV without RPBE)"}, "clean": {"rev-vdW-DF2": 0.44, "r²SCAN+rVV10": 0.5, "optB88-vdW": 0.45, "RPBE": 0.42}}, "reaction_energy_eV": {"covered": {"rev-vdW-DF2": -0.37, "r²SCAN+rVV10": -0.46, "optB88-vdW": -0.56, "RPBE": -0.29, "range": "0.27 eV, 64% of their mean size (0.19 eV without RPBE)", "signs": "agree"}, "clean": {"rev-vdW-DF2": 0.78, "r²SCAN+rVV10": 0.83, "optB88-vdW": 0.74, "RPBE": 0.88}}, "rise_of_the_top_from_the_clean_face_eV": {"r²SCAN+rVV10": -0.29, "optB88-vdW": -0.16, "RPBE": -0.23, "signs": "agree"}, "rates": {"about": "By transition-state theory, at kT/h over the highest in free energy of the top and the two sides, with no tunnelling, diffusion or count of equivalent paths. Where two fragments meet, a constant is per site, and is to be multiplied by both coverages. The adsorbate's atoms vibrate harmonically on a rigid slab, with imaginary modes and those under 50 cm⁻¹ raised to that, which understates the entropy of what is loosely bound. They leave out the layer's own vibrations and the entropy of its arrangements.", "°C": [200, 300, 400], "forward": {"rev-vdW-DF2_zero_point_change_to_the_top_eV": -0.12, "rev-vdW-DF2_prefactor_over_the_top_at_300_°C_per_s": "7.8e+12", "log10_rate_constant_per_s": {"rev-vdW-DF2": [-0.3, 2.0, 3.7], "r²SCAN+rVV10": [-0.9, 1.5, 3.3], "optB88-vdW": [0.0, 2.3, 3.9], "RPBE": [-0.7, 1.7, 3.4], "range": [0.9, 0.8, 0.6], "range_without_RPBE": [0.9, 0.8, 0.6]}}, "backward": {"rev-vdW-DF2_zero_point_change_to_the_top_eV": -0.03, "rev-vdW-DF2_prefactor_over_the_top_at_300_°C_per_s": "9.9e+12", "log10_rate_constant_per_s": {"rev-vdW-DF2": [-5.1, -1.9, 0.3], "r²SCAN+rVV10": [-6.6, -3.1, -0.7], "optB88-vdW": [-6.7, -3.3, -0.8], "RPBE": [-4.6, -1.5, 0.7], "range": [2.1, 1.8, 1.5], "range_without_RPBE": [1.6, 1.4, 1.1]}}}, "in_rev-vdW-DF2": {"apart": {"CH*": "C to 3 Al and 1 Ti", "C*": "C to 4 Al and 1 Ti", "H*": "H to 2 Al"}, "along_the_path": {"before": {"eV_against_the_top_on_the_structures_mesh": -1.37, "parting_C1–H2_Å": 1.1, "bonded": "C to 3 Al and 1 Ti"}, "top": {"eV_against_the_top_on_the_structures_mesh": 0.0, "parting_C1–H2_Å": 1.72, "bonded": "C to 3 Al and 1 Ti; H to 1 Al"}, "after": {"eV_against_the_top_on_the_structures_mesh": -1.2, "parting_C1–H2_Å": 3.19, "bonded": "C to 3 Al and 1 Ti; H to 1 Al"}}, "at_the_top": {"bonds_to_the_slab_Å": {"C1–Al(s)": [1.99, 2.0, 2.19], "C1–Ti(s)": [2.02], "H2–Al(s)": [1.69]}, "bader_charge_e": "not given, as its basins were doubtful", "work_function_eV": {"the_layer_alone": 4.11, "with_it": 4.16}, "wavenumbers_cm-1": "1153i 459 513 549 569 1525", "to_the_nearest_spectators_Å": ["C1–C(l) 2.98", "C1–C(l) 3.06", "C1–C(l) 3.21"], "structure_Å": "C1 0.00 0.00 -0.28; H2 -0.35 -1.08 1.01; Ti(s) 1.16 -0.18 -1.93; Al(s) -1.52 0.34 -1.53; Al(s) 0.33 -2.15 -0.11; Al(s) 0.64 1.88 -0.40; C(l) 2.28 1.46 -1.53; C(l) -0.39 0.08 -3.32; C(l) -0.86 -2.84 -1.52"}}, "doubts": ["Some of these results are doubtful; see the notes after them."], "notes_on_the_results": {"doubts": ["CH*, with the layer, moves an atom of the slab by about 1.57 Å, so it doesn't simply lie on the face as that was cut.", "In rev-vdW-DF2 1 of 3 starts of CH* didn't stay as they were. The lowest of those moved an atom of the surface by 2.4 Å, 0.27 eV below the given state, which may be short-lived.", "C*, with the layer, moves an atom of the slab by about 1.56 Å, so it doesn't simply lie on the face as that was cut.", "H*, with the layer, moves an atom of the slab by about 1.61 Å, so it doesn't simply lie on the face as that was cut.", "The top, with the layer, moves an atom of the slab by about 1.61 Å, so it doesn't simply lie on the face as that was cut.", "The top is taken against the reactant's rearranged layer too."]}, "run_times": ["a search for a fragment's layers with the learned potential PET-MAD (108 atoms): 3,898 s on 16 vCPUs (AMD EPYC).", "anneals by molecular dynamics, and relaxations with a learned potential, and not DFT (99 atoms): 114 s on one shared H100.", "relaxations with a learned potential, and not DFT (99 atoms): 2 s on one shared H100.", "rev-vdW-DF2 relaxation of a slab in our DFT code, 5 runs (99 atoms): 56 to 125 s each on 16 vCPUs (AMD EPYC).", "rev-vdW-DF2 single point on a slab in our DFT code, with a search for lower electronic states, 6 runs (99 to 101 atoms): 20 to 553 s each on 16 vCPUs (AMD EPYC, Intel Xeon).", "a search for a fragment's poses with the learned potential PET-MAD (86 atoms): 122 s on 16 vCPUs (Intel Xeon).", "a search for a step's saddles with the learned potential PET-MAD, 3 runs (86 to 101 atoms): 369 to 855 s each on 16 vCPUs (AMD EPYC, Intel Xeon).", "a search for a fragment's poses among spectators with the learned potential PET-MAD (101 atoms): 1,086 s on 16 vCPUs (AMD EPYC).", "rev-vdW-DF2 search for a saddle and its ends in our DFT code, with the learned potential PET-MAD choosing the steps, 2 runs (101 atoms): 688 to 998 s each on 16 vCPUs (AMD EPYC).", "r²SCAN+rVV10 single point on a slab in our DFT code, with a search for lower electronic states, 3 runs (99 to 101 atoms): 145 to 268 s each on 16 vCPUs (AMD EPYC, Intel Xeon).", "optB88-vdW single point on a slab in our DFT code, with a search for lower electronic states, 3 runs (99 to 101 atoms): 36 to 66 s each on 16 vCPUs (AMD EPYC, Intel Xeon).", "RPBE single point on a slab in our DFT code, with a search for lower electronic states, 3 runs (99 to 101 atoms): 24 to 88 s each on 16 vCPUs (AMD EPYC, Intel Xeon).", "rev-vdW-DF2 force constants of an adsorbate by finite differences in our DFT code (101 atoms): 161 s on 16 vCPUs (AMD EPYC)."]}